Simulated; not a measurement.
{"formula": "SrHgAl", "space_group": "Imm2", "property": "plasma frequency and Fermi velocity", "method": {"name": "r²SCAN", "program": "The DFT code and BoltzTraP2 26.3.1", "known_error": "In our tests on 28 metals, its plasma frequencies missed the measured ones by 13% in the median and were mostly too high, most of all in the magnets Fe and FeSn, at 1.7 and 2.6 times the measured."}, "notes": ["BoltzTraP2 interpolated the bands from 206 irreducible k-points. The sums over the Fermi surface are at 300 K, without spin–orbit coupling. The plasma frequency is Drude's, unscreened. All electrons are taken to have one mean free path λ, which isn't calculated. Correlations that make electrons heavier are left out."], "structure": {"cell": {"a": 4.815, "b": 7.862, "c": 8.313}, "sites": [["Sr", "2a", 0, 0, 0], ["Sr", "2b", 0, 0.5, 0.0753], ["Hg", "4d", 0, 0.2212, 0.3756], ["Al", "4d", 0, 0.3179, 0.7079]], "relaxed_in": "r²SCAN", "starting_structure": "a calculated one from the Alexandria database"}, "values": {"plasma_frequency_eV": 3.54, "rms_fermi_velocity_1e5_m_per_s": 5.53, "resistivity_times_mean_free_path_1e-16_ohm_m2": 24.0, "lowest_plasma_frequency_eV": 3.28, "highest_plasma_frequency_eV": 3.89, "resistivity_times_mean_free_path_along_best_axis_1e-16_ohm_m2": 20.6, "resistivity_times_mean_free_path_along_worst_axis_1e-16_ohm_m2": 28.6}, "ground_state": {"method": "r²SCAN", "program": "dft", "energy_above_hull_meV_per_atom": 0, "magnetic_order": "none"}, "notes_on_the_results": {"notes": ["The plasma frequency is 3.89 eV along a, 3.44 along c and 3.28 along b, with a root mean square of 3.54. On their own k-mesh, these sums have 0.41 states per eV and atom at the Fermi level.", "The resistivity times λ is 20.6 × 10⁻¹⁶ Ω m² along a, 24.0 along b and 28.6 along c, with a harmonic mean of 24.0."]}, "run_times": {"this_property": ["r²SCAN single point with band energies (6 atoms, 288 k-points, bands at 89 k-points): 12 s on 4 vCPUs (AMD EPYC).", "r²SCAN single point with band energies, 2 runs (6 atoms, 288 k-points): 13 s (bands at 206 k-points) and 24 s (bands at 320 k-points) on 16 vCPUs (Intel Xeon).", "BoltzTraP2, band interpolation and Boltzmann transport, 2 runs (6 atoms, 3 bands): 5 s (89 irreducible k-points) and 5 s (206 irreducible k-points) on 4 vCPUs (AMD EPYC).", "Together these used 11 vCPU-minutes."]}}